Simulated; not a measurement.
{"formula": "Hf5FeRh4", "space_group": "P4/mmm", "property": "relaxed structure and formation energy", "method": {"name": "r²SCAN", "program": "dft", "known_error": "On magnetic metals in our tests, it missed measured formation enthalpies by 0.08 eV per atom and volumes by 2% on average. Its competing phases and elements may have used any of our builds. Put on one zero, their energies agreed within 0.13 meV per atom in nine of ten, but about one magnetic run in fifty ended in another state."}, "notes": ["The values with spin–orbit coupling rest on a further run, with no atom moved and the spins started along c. All the others leave it out.", "The hull is built from a list of measured and predicted phases of these elements, in the same method. Most of those were relaxed by a learned potential and then loosely by DFT, which in a few left the potential's cell as it was.", "In our tests the cohesive energies of 22 transition metals missed by 0.4 eV per atom on average, and a compound carries its elements' errors in proportion.", "The states at the Fermi level are averaged over about 0.1 eV.", "A label such as Hf1 counts that element's sites, in the structure's order.", "The formation energy is relative to hcp Hf, ferromagnetic bcc Fe and fcc Rh.", "Our list of phases has no other structure of this formula, so none was compared.", "r²SCAN puts the magnetic metals Cr, Fe and Co too low in energy beside many of their compounds, so one that has been made can seem unstable, most of all where that element is among its competing phases. In our tests, the formation energies of CoSb, Co₂P, Zr₂Co, HfCo₂, FeGe, FeSi and Cr₃Si lay about 0.1 to 0.2 eV per atom above measured ones, but those of Pt's alloys with Cr or Fe (CrPt₃, FePt, FePt₃ and Fe₃Pt) lay about as far below.", "r²SCAN can give a metal moments that are too large, or that the real one lacks, and can choose the wrong order."], "caution": "Some of these results are doubtful; see the notes after them.", "values": {"formation_energy_eV_per_atom": -0.747, "energy_above_hull_meV_per_atom": 49, "cohesive_energy_eV_per_atom": 6.57, "band_gap_eV": 0.0, "states_at_fermi_level_per_eV_per_atom": 0.66, "unenhanced_sommerfeld_coefficient_mJ_per_K2_per_mol_of_atoms": 1.55, "density_g_per_cm3": 13.31, "volume_Å3_per_atom": 16.97, "magnetic_order": "antiferromagnetic", "kind_of_order_is_decided_in_this_method": true, "net_moment_μB_per_formula_unit": 0.0, "formation_energy_with_spin_orbit_eV_per_atom": -0.755, "band_gap_with_spin_orbit_eV": 0.0, "states_at_fermi_level_with_spin_orbit_per_eV_per_atom": 0.67, "dimensions_of_bonding": 3, "is_polar": false, "nearest_neighbours_Å": {"Hf–Fe": 2.76, "Hf–Rh": 2.77}, "neighbours": {"Hf1": "8 Rh at 2.81 Å and 6 Hf (2 at 3.24 and 4 at 3.25 Å)", "Hf2": "8 Rh (4 at 2.77 and 4 at 2.82 Å) and 6 Hf (1 at 3.24, 4 at 3.25 and 1 at 3.27 Å)", "Hf3": "4 Fe at 2.76 Å, 4 Rh at 2.86 Å and 6 Hf (1 at 3.06, 4 at 3.25 and 1 at 3.27 Å)", "Fe": "8 Hf at 2.76 Å, 2 Rh at 3.24 Å and 4 Fe at 3.25 Å", "Rh1": "8 Hf (4 at 2.81 and 4 at 2.82 Å) and 6 Rh (1 at 3.19, 1 at 3.22 and 4 at 3.25 Å)", "Rh2": "8 Hf (4 at 2.77 and 4 at 2.86 Å), 5 Rh (1 at 3.19 and 4 at 3.25 Å) and 1 Fe at 3.24 Å"}, "lowest_mixture_of_other_formulas": [{"formula": "HfRh", "space_group": "Cmcm", "share_of_atoms": 0.7, "formation_energy_eV_per_atom": -0.946, "structure_is_by_analogy": true}, {"formula": "HfFe2", "space_group": "Fd-3m", "share_of_atoms": 0.15, "formation_energy_eV_per_atom": -0.256, "structure_is_from": "the Materials Project"}, {"formula": "Hf2Rh", "space_group": "Fd-3m", "share_of_atoms": 0.15, "formation_energy_eV_per_atom": -0.639, "structure_is_from": "the Materials Project"}], "energy_above_that_mixture_meV_per_atom": 49}, "structure": {"cell": {"a": 3.248, "c": 16.084}, "sites": [["Hf", "1a", 0, 0, 0], ["Hf", "2g", 0, 0, 0.2016], ["Hf", "2g", 0, 0, 0.4047], ["Fe", "1d", 0.5, 0.5, 0.5], ["Rh", "2h", 0.5, 0.5, 0.1001], ["Rh", "2h", 0.5, 0.5, 0.2984]], "relaxed_in": "r²SCAN", "before_relaxation": {"source": "a calculated one from the Alexandria database", "space_group": "P4/mmm", "cell": {"a": 3.254, "c": 16.145}, "sites": [["Hf", "1a", 0, 0, 0], ["Hf", "2g", 0, 0, 0.2027], ["Hf", "2g", 0, 0, 0.4057], ["Fe", "1d", 0.5, 0.5, 0.5], ["Rh", "2h", 0.5, 0.5, 0.1021], ["Rh", "2h", 0.5, 0.5, 0.3027]]}}, "notes_on_the_results": {"notes": ["DFT reaches this structure both by itself and after a learned potential has taken the relaxation's first steps. No distortion of lower symmetry was looked for, except any that an order of spins or orbitals brings, so the crystal may be unstable against one.", "Against the structure on which the magnetic orders were first compared, the lowest one's relaxation strains the crystal by up to 3.2% and shifts atoms by up to 0.07 Å."]}, "run_times": {"relaxation_and_ground_state": ["The learned potential PET-OMat, first guess at the structure, which DFT may not use (10 atoms): 8 s on 4 vCPUs (AMD EPYC).", "r²SCAN single point, 11 runs (10 atoms): from 21 s (50 k-points, spin-polarised) to 2.0 min (484 k-points, spin-polarised) on 4 vCPUs (Intel Xeon), summing to 10 min.", "r²SCAN single point, 22 runs (spin-polarised): from 28 s (20 atoms, 144 k-points, light settings) to 4.2 min (40 atoms, 108 k-points, light settings) on 16 vCPUs (Intel Xeon), summing to 25 min.", "r²SCAN relaxation, 6 runs (spin-polarised): from 32 s (10 atoms, 288 k-points, 6 steps) to 1.9 min (20 atoms, 128 k-points, 12 steps) on 16 vCPUs (Intel Xeon), summing to 7.6 min.", "r²SCAN relaxation (10 atoms, 98 k-points, spin-polarised, 5 steps): 49 s on 4 vCPUs (Intel Xeon).", "r²SCAN single point (10 atoms, 288 k-points, spin-polarised, light settings): 2.8 min on 4 vCPUs (Intel Xeon).", "r²SCAN single point with band energies (20 atoms, 242 k-points, bands at 113 k-points, spin-polarised): 2.0 min on 16 vCPUs (Intel Xeon).", "r²SCAN single point with density of states (20 atoms, 81 k-points, 648-point k-mesh for the density of states, spin-polarised): 64 s on 16 vCPUs (Intel Xeon).", "r²SCAN+SOC single point with density of states (20 atoms, 81 k-points, 648-point k-mesh for the density of states): 5.2 min on 16 vCPUs (Intel Xeon).", "Together these used 12 vCPU-hours."]}}